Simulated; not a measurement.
{"formula": "LaGaOS2", "space_group": "Pbcm", "property": "relaxed structure and formation energy", "method": {"name": "r²SCAN", "program": "dft", "known_error": "On compounds other than oxides and halides in our tests, it missed measured formation enthalpies by 0.06 eV per atom and volumes by 1.6% on average. Its competing phases and elements may have used one too. Put on one zero, their energies agreed within 0.13 meV per atom in nine of ten, but about one magnetic run in fifty ended in another state."}, "notes": ["A learned potential took the relaxation's first steps, and DFT finished it. No distortion of lower symmetry was looked for, except any that an order of spins or orbitals brings, so the crystal may be unstable against one.", "The hull is built from a list of measured and predicted phases of these elements, in the same method. Most of those were relaxed by a learned potential and then loosely by DFT, which in a few left the potential's cell as it was.", "A label such as S1 counts that element's sites, in the structure's order.", "A real form can lie above another if it is made at high pressure or temperature. DFT can also misrank two forms, as r²SCAN puts rutile above anatase, and hcp Co above bcc.", "The gap in r²SCAN is typically 20 to 30% too narrow, by our tests."], "structure": {"cell": {"a": 5.791, "b": 11.51, "c": 5.574}, "sites": [["La", "4d", 0.1501, 0.1075, 0.25], ["Ga", "4d", 0.4815, 0.8351, 0.25], ["O", "4c", 0.3758, 0.25, 0], ["S", "4d", 0.0999, 0.8452, 0.25], ["S", "4d", 0.3427, 0.5096, 0.25]], "relaxed_in": "r²SCAN", "before_relaxation": {"source": "a calculated one from the Materials Project", "space_group": "Pbcm", "cell": {"a": 5.813, "b": 11.55, "c": 5.597}, "sites": [["La", "4d", 0.1507, 0.1081, 0.25], ["Ga", "4d", 0.4797, 0.8367, 0.25], ["O", "4c", 0.3735, 0.25, 0], ["S", "4d", 0.0967, 0.8468, 0.25], ["S", "4d", 0.3419, 0.5111, 0.25]]}}, "values": {"formation_energy_eV_per_atom": -2.155, "energy_above_hull_meV_per_atom": 13, "cohesive_energy_eV_per_atom": 5.26, "band_gap_eV": 2.33, "gap_is_direct": false, "least_direct_gap_eV": 2.35, "density_g_per_cm3": 5.16, "volume_Å3_per_atom": 18.57, "magnetic_order": "none", "dimensions_of_bonding": 3, "is_polar": false, "nearest_neighbours_Å": {"Ga–O": 1.89, "Ga–S": 2.21, "La–O": 2.52}, "neighbours": {"La": "2 O at 2.52 Å (67° apart) and 8 S at 3.03 to 3.29 Å", "Ga": "2 O at 1.89 Å (95° apart) and 2 S at 2.21 and 2.25 Å [GaO₂S₂ tetrahedron, angles 95 to 118°]", "O": "2 Ga at 1.89 Å (128° apart) and 2 La at 2.52 Å", "S1": "1 Ga at 2.21 Å and 4 La (1 at 3.03, 1 at 3.09 and 2 at 3.19 Å)", "S2": "1 Ga at 2.25 Å and 4 La (1 at 3.07, 1 at 3.15 and 2 at 3.29 Å)"}, "shortest_distances_of_other_pairs_Å": {"La–Ga": 3.38, "Ga–Ga": 3.41}, "lowest_mixture_of_other_formulas": [{"formula": "Ga2S3", "space_group": "Cc", "share_of_atoms": 0.5, "formation_energy_eV_per_atom": -0.813, "structure_is_from": "the Materials Project"}, {"formula": "La2O2S", "space_group": "P-3m1", "share_of_atoms": 0.5, "formation_energy_eV_per_atom": -3.46, "structure_is_from": "the Materials Project"}], "energy_above_that_mixture_meV_per_atom": -18}, "measured": ["Measured: band gap 3.0 eV (diffuse reflectance)."], "notes_on_the_results": {"notes": ["Through its 2 O and 8 S, La shares faces with 4 La, edges with 4 La and 4 Ga, and corners with 4 La and 4 Ga. Through its 2 O and 2 S, Ga shares edges with 4 La, and corners with 4 La and 2 Ga (Ga–O–Ga 128°).", "The formation energy is relative to double hcp La, α-Ga, O₂ molecules and orthorhombic S₈.", "The crystal lies 13 meV per atom above another structure of this formula, one built by analogy with a form of LaGaOSe₂, in space group Pca2_1. That structure has a formation energy of −2.168 eV per atom and 20.2 Å³ per atom, and is listed with 20 atoms in its primitive cell. On its own mesh of k-points, that structure's gap is 2.9 eV in r²SCAN.", "The relaxed crystal is itself among the listed phases, one from the Materials Project, and the Materials Project or the COD lists a sample in its space group.", "No moments survive from a start with parallel spins.", "The band gap is indirect, from the zone-boundary point k = (0.5, 0, 0) to Γ. The least direct gap lies at Γ. Here k is in the reciprocal axes of the conventional cell."]}, "run_times": {"relaxation_and_ground_state": ["r²SCAN single point, 2 runs (20 atoms): 23 s (24 k-points, spin-polarised) and 23 s (100 k-points) on 4 vCPUs (Intel Xeon).", "r²SCAN relaxation (20 atoms, 24 k-points, 5 steps): 25 s on 4 vCPUs (AMD EPYC).", "r²SCAN single point with band energies (20 atoms, 24 k-points, bands at 57 k-points): 12 s on 16 vCPUs (AMD EPYC).", "r²SCAN single point with band energies, 2 runs (20 atoms, 24 k-points): 13 s (bands at 6 k-points) and 15 s (bands at 16 k-points) on 4 vCPUs (AMD EPYC).", "Together these used 9.8 vCPU-minutes."]}}